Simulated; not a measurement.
{"formula": "Ca2Ge2Sb", "space_group": "P4/mbm", "property": "electric field gradients and quadrupole couplings", "method": {"name": "r²SCAN+rVV10", "program": "dft", "known_error": "In our tests on 74 crystals, 83 quadrupole couplings of various elements lay typically 10% from the measured ones, and within 25% four times in five, though small ones can be far off."}, "notes": ["The gradients are for atoms at rest. Vzz is the tensor's principal value of largest size. A coupling is the size of eQVzz/h, for the isotope's tabulated quadrupole moment Q (Stone, IAEA, INDC(NDS)-0833, 2021).", "Spin–orbit coupling is left out, which can move the gradients at and beside Sb. In our tests it moved some heavy elements' by next to nothing, and Bi's in Bi₂Se₃ by over half."], "caution": "Some of these results are doubtful; see the notes after them.", "values": {"sites": {"Ca": {"Vzz_1e21_V_per_m2": 1.97, "asymmetry": 0.79, "isotope": "43Ca", "quadrupole_coupling_size_MHz": 1.94, "highest_NQR_line_MHz": 0.388}, "Ge": {"Vzz_1e21_V_per_m2": -10.7, "asymmetry": 0.38, "isotope": "73Ge", "quadrupole_coupling_size_MHz": 50.9, "highest_NQR_line_MHz": 8.38}, "Sb": {"Vzz_1e21_V_per_m2": -35.8, "asymmetry": 0.0, "Vzz_axis": "along c", "isotope": "121Sb", "quadrupole_coupling_size_MHz": 470, "highest_NQR_line_MHz": 141}}}, "structure": {"cell": {"a": 7.509, "c": 4.358}, "sites": [["Ca", "4g", 0.1786, 0.6786, 0], ["Ge", "4h", 0.3832, 0.8832, 0.5], ["Sb", "2b", 0, 0, 0.5]], "relaxed_in": "r²SCAN+rVV10", "starting_structure": "a calculated one from the Alexandria database"}, "ground_state": {"method": "r²SCAN+rVV10", "program": "dft", "energy_above_hull_meV_per_atom": 109, "magnetic_order": "none"}, "notes_on_the_results": {"notes": ["By Löwdin's projections, Sb's p orbital along the axis of Vzz holds 1.40 electrons, and the two across it 0.96 each on average. These counts move charge from anions to cations, so they compare only between sites with like neighbours, and to about 0.03 electron. In our tests such counts followed large changes of a gradient, but not always those of about 10%.", "At Ca and Ge, a coarser mesh of k-points may change the gradient by up to a quarter, or by 0.04 × 10²¹ V/m² where it is small."]}, "run_times": {"this_property": ["r²SCAN+rVV10 single point with electric field gradients, 2 runs (10 atoms): 12 s (720 k-points) and 19 s (1,620 k-points) on 16 vCPUs (AMD EPYC).", "r²SCAN+rVV10 single point (10 atoms, 350 k-points): 31 s on 4 vCPUs (AMD EPYC).", "Together these used 10 vCPU-minutes."]}}